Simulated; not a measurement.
{"formula": "Sr2RuH6", "space_group": "Fm-3m", "property": "refractive index and optical absorption", "method": {"name": "r²SCAN by independent particles, moved to HSE06's gap, without excitons, local fields, phonons or spin–orbit coupling", "program": "dft", "known_error": "In our tests on 54 crystals with direct gaps over 1.2 eV, it missed the refractive index measured below the gap by 3% on average, while Abbe numbers were about a quarter too high, and absorption near the edge was often only half the measured."}, "notes": ["If this gap lies between the filled and the empty d levels of Ru, excitations within that shell can absorb light far below it.", "The onsets share the error of HSE06's gap. In our tests on 13 compounds of Ru, Rh or Os without moments, to which it gave under 2.3 eV, HSE06's gap was always wider than the measured one, by 0.35 eV on average.", "The remaining notes are on the crystal's structure and ground state.", "The gap in r²SCAN is typically 20 to 30% too narrow, by our tests."], "caution": "Some of these results are doubtful; see the notes after them.", "values": {"refractive_index_at_long_wavelengths": 2.01, "electronic_permittivity": 4.03, "refractive_index_at_589_nm": 2.06, "abbe_number": 27, "onset_of_direct_absorption_at_1_per_μm_eV": 4.17, "onset_above_band_gap_eV": 0.52, "onset_of_direct_absorption_at_10_per_μm_eV": 5.21, "direct_absorption_at_589_nm_per_μm": 0, "efficiency_of_an_ideal_solar_cell_0.5_μm_thick_by_direct_absorption_percent": 0.0}, "structure": {"cell": {"a": 7.591}, "sites": [["Sr", "8c", 0.25, 0.25, 0.25], ["Ru", "4a", 0, 0, 0], ["H", "24e", 0.2261, 0, 0]], "relaxed_in": "r²SCAN", "starting_structure": "a measured one from the Crystallography Open Database"}, "ground_state": {"method": "r²SCAN", "program": "dft", "energy_above_hull_meV_per_atom": 0, "magnetic_order": "none"}, "notes_on_the_results": {"notes": ["Every transition is moved up by 1.06 eV, which makes the least direct gap 3.69 eV, as in HSE06. The band gap in HSE06 is 3.64 eV, and without phonons nothing is absorbed between the two.", "The transition across r²SCAN's least direct gap, at X, is forbidden or nearly so: its Kane energy 2|p|²/m is under 0.01 eV. The first transition at that point whose mean Kane energy is 1 eV or more lies 1.55 eV higher.", "Direct absorption that is under 1 per μm, but can still matter in a thick piece, begins at the least direct gap of 3.69 eV.", "Up to 11 eV, the mean ε₂, smoothed, has peaks of 8.4 at 6.9 eV and 7.1 at 9.7 eV.", "Spin–orbit coupling, which is left out, narrows the band gap by 0.08 eV, and may move the onsets by as much."]}, "run_times": {"this_property": ["HSE06 single point with band energies (9 atoms, 5×5×5 k-mesh, bands at 3 k-points): 8 s on 16 vCPUs (AMD EPYC).", "r²SCAN single point with independent-particle optics, 2 runs (9 atoms, 6×6×6 k-mesh): 6 s (1 k-point for the optics, 30 empty bands) and 11 s (41 empty bands) on 4 vCPUs (AMD EPYC).", "Together these used 3.3 vCPU-minutes."]}}